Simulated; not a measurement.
{"formula": "Na2SrPuS4", "space_group": "P2/m", "property": "refractive index and optical absorption", "method": {"name": "r²SCAN by independent particles, moved to HSE06's gap, without excitons, local fields, phonons or spin–orbit coupling", "program": "dft", "known_error": "We have no test on magnets, and in our tests on 54 other crystals with direct gaps over 1.2 eV, it missed the refractive index measured below the gap by 3% on average."}, "notes": ["Spin–orbit coupling, which is left out, splits a partly filled f shell, and may change the gap and this spectrum markedly.", "The onsets share the error of HSE06's gap. We have no test on such magnets, and in our tests on four magnetic dioxides of actinides HSE06 missed the measured gap by 0.3 eV on average.", "Coordinates of k are in the reciprocal axes of the conventional cell.", "The remaining notes are on the crystal's structure and ground state.", "A partly filled 5f shell has several states in r²SCAN, and a calculation can end in one that is up to 0.1 eV per atom above the lowest, with another gap and another ranking of the magnetic orders.", "r²SCAN puts the filled 5f levels of plutonium too high and the empty ones too low, so the real gap may be much wider than r²SCAN's.", "r²SCAN can choose the wrong magnetic order, or give one to a crystal that really has none."], "caution": "Some of these results are doubtful; see the notes after them.", "structure": {"cell": {"a": 6.996, "b": 4.127, "c": 7.176, "beta": 109.68}, "sites": [["Na", "1a", 0, 0, 0], ["Na", "1f", 0, 0.5, 0.5], ["Sr", "1e", 0.5, 0.5, 0], ["Pu", "1g", 0.5, 0, 0.5], ["S", "2m", 0.2667, 0, 0.7272], ["S", "2n", 0.2712, 0.5, 0.2771]], "relaxed_in": "r²SCAN", "starting_structure": "a calculated one from the Alexandria database"}, "values": {"refractive_index_at_long_wavelengths": 2.29, "electronic_permittivity": 5.23, "refractive_index_at_589_nm": 2.64, "refractive_index_at_589_nm_by_polarisation": {"at 33° from a": 2.32, "at 13° from c": 2.75, "along b": 2.82}, "birefringence_at_long_wavelengths": 0.247, "birefringence_at_589_nm": 0.502, "abbe_number": null, "onset_of_direct_absorption_at_1_per_μm_eV": 1.84, "onset_above_band_gap_eV": 0.3, "onset_of_direct_absorption_at_10_per_μm_eV": 2.17, "direct_absorption_at_589_nm_per_μm": 7.9, "efficiency_of_an_ideal_solar_cell_0.5_μm_thick_by_direct_absorption_percent": 21.2}, "ground_state": {"method": "r²SCAN", "program": "dft", "energy_above_hull_meV_per_atom": 37, "magnetic_order": "ferromagnetic", "kind_of_order_is_decided_in_this_method": false}, "notes_on_the_results": {"notes": ["Every transition is moved up by 0.94 eV, which makes the least direct gap 1.81 eV, as in HSE06. The band gap in HSE06 is 1.55 eV, and without phonons nothing is absorbed between the two.", "The transition across r²SCAN's least direct gap, at the zone-boundary point k = (0.5, 0.5, 0), is forbidden or nearly so: its Kane energy 2|p|²/m is under 0.01 eV. No transition at that point up to 3.0 eV higher has a mean Kane energy of 1 eV.", "The polarisations' onsets lie close together: their spread, from where one reaches 1 per μm to where all do, is 0.07 eV.", "Up to 9 eV, the mean ε₂, smoothed by 0.1 eV, has peaks of 2.1 at 2.2 eV, 2.1 at 2.8 eV and 3.7 at 3.9 eV.", "Light of 589 nm lies above the direct gap, so the index there is the real part of a complex one, which we haven't tested and which can change fast with the wavelength. The mean index doesn't rise from 656 nm to 486, where it is 2.71 and 2.43, so it has no Abbe number.", "Sunlight (AM1.5G) offers 27.3 mA/cm² above the band gap of 1.55 eV, of which a film 500 nm thick on a mirror, with no reflection at its front, absorbs 18.6 by direct transitions. With only the radiative loss of a perfect absorber with that gap, a film's efficiency would be 21.2%. That is as uncertain as the absorption near the edge.", "The shift exceeds the gap that it corrects, so the strength of the absorption near the edge is uncertain. Where that absorption is strong, the index is uncertain too, even at long wavelengths. In a magnet one shift for all transitions is crude, and those within an ion's own shell, which colour many such crystals, are missing. With Pu, spin–orbit coupling could lower the edge by anything from almost nothing to about 1.2 eV, and no value from this spectrum is corrected for that. If p, d or f levels of Pu form a band edge, spin–orbit coupling mixes them, which can brighten a weak or forbidden transition, though not one that parity forbids. r²SCAN misplaces the f levels of Pu, so the transitions from or to them are unreliable.", "The remaining notes are on the crystal's structure and ground state.", "The ground state's moments on plutonium are the spins alone, without the orbital moments that spin–orbit coupling brings. The real moments on plutonium, and their order, may be quite different, or they may vanish.", "The magnetic order is undecided, since the lowest states are too close to rank with confidence."]}, "run_times": {"this_property": ["HSE06 single point with band energies, 2 runs (8 atoms, 45 k-points, bands at 11 k-points, spin-polarised): 2.9 to 3.4 min each on 16 vCPUs (Intel Xeon).", "PBEsol+U single point, 2 runs (8 atoms, 18 k-points, spin-polarised): 7 to 13 s each on 4 vCPUs (Intel Xeon).", "PBEsol+U search for the lowest filling of the orbitals (8 atoms, 18 k-points, spin-polarised, light settings): 43 s on 4 vCPUs (Intel Xeon).", "r²SCAN single point with independent-particle optics, 2 runs (8 atoms, 240 k-points, spin-polarised): 35 s (1 k-point for the optics, 30 empty bands) and 2.6 min (54 empty bands, k·p interpolation between the k-points) on 16 vCPUs (Intel Xeon).", "Together these used 2.6 vCPU-hours."]}}